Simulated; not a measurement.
{"formula": "C20H32Cl9In3P4", "space_group": "P1", "property": "effective masses", "method": {"name": "r²SCAN+rVV10 without spin–orbit coupling or phonons, as the bare bands' conductivity masses, averaged over each edge's carriers at 300 K", "program": "The DFT code and BoltzTraP2 26.3.1"}, "notes": ["A carrier's mass is the harmonic mean over directions.", "The distance to the next band is the least at one k-point, among the states within 0.1 eV of the edge.", "A density-of-states mass gives the effective density of states at 300 K, and can lie under the conductivity mass where a band isn't parabolic.", "Coordinates of k are in the reciprocal axes of the conventional cell.", "The remaining notes are on the crystal's structure and ground state.", "The gap in r²SCAN+rVV10 is typically 20 to 30% too narrow, by our tests."], "caution": "Some of these results are doubtful; see the notes after them.", "values": {"electron_mass_mₑ": 5.3, "electron_masses_by_direction_mₑ": {"at 5° from b": 2.7, "at 19° from [101]": 9.3, "at 19° from [10−1]": 11}, "electron_density_of_states_mass_mₑ": 4.5, "effective_density_of_conduction_states_at_300_K_per_cm3": 2.4e+20, "conduction_bottom_at": "zone-boundary point k = (0.5, −0.5, 0.5)", "distance_to_the_next_conduction_band_eV": 0.12, "hole_mass_mₑ": 4.2, "hole_masses_by_direction_mₑ": {"at 5° from b": 1.9, "at 14° from the normal to the ab plane": 8.0, "at 13° from a": 18}, "hole_density_of_states_mass_mₑ": 3.9, "effective_density_of_valence_states_at_300_K_per_cm3": 2e+20, "valence_top_at": "zone-boundary point k = (0.5, 0, 0)", "distance_to_the_next_valence_band_eV": 0.05}, "structure": {"cell": {"a": 8.029, "b": 9.342, "c": 12.77, "alpha": 102.39, "beta": 93.37, "gamma": 93.09}, "sites": [["In", "1a", 0.0053, 0.0007, 0.003], ["In", "1a", 0.0903, 0.482, 0.5936], ["In", "1a", 0.6742, 0.3988, 0.4385], ["C", "1a", 0.1429, 0.5563, 0.8944], ["C", "1a", 0.1432, 0.0798, 0.4893], ["C", "1a", 0.1827, 0.6696, 0.1954], ["C", "1a", 0.2445, 0.7975, 0.2673], ["C", "1a", 0.2607, 0.54, 0.1924], ["C", "1a", 0.2935, 0.2166, 0.7036], ["C", "1a", 0.3234, 0.2236, 0.2418], ["C", "1a", 0.3582, 0.3481, 0.7741], ["C", "1a", 0.3729, 0.0871, 0.7035], ["C", "1a", 0.3844, 0.7954, 0.3358], ["C", "1a", 0.402, 0.536, 0.2608], ["C", "1a", 0.4318, 0.6636, 0.8003], ["C", "1a", 0.4649, 0.666, 0.3338], ["C", "1a", 0.5014, 0.3457, 0.8412], ["C", "1a", 0.5141, 0.0865, 0.7714], ["C", "1a", 0.5788, 0.2161, 0.8402], ["C", "1a", 0.5947, 0.3173, 0.1298], ["C", "1a", 0.6185, 0.8005, 0.5481], ["C", "1a", 0.8159, 0.7528, 0.3605], ["C", "1a", 0.9419, 0.1298, 0.6755], ["P", "1a", 0.1091, 0.2093, 0.6122], ["P", "1a", 0.2638, 0.5213, 0.7776], ["P", "1a", 0.4947, 0.3613, 0.2554], ["P", "1a", 0.6502, 0.6721, 0.4242], ["H", "1a", 0.0389, 0.0825, 0.4309], ["H", "1a", 0.0445, 0.469, 0.8867], ["H", "1a", 0.0734, 0.6713, 0.1416], ["H", "1a", 0.0864, 0.6606, 0.8977], ["H", "1a", 0.1497, 0.9685, 0.5022], ["H", "1a", 0.1829, 0.8984, 0.2692], ["H", "1a", 0.2226, 0.562, 0.9676], ["H", "1a", 0.2596, 0.1151, 0.4593], ["H", "1a", 0.2095, 0.4407, 0.1366], ["H", "1a", 0.2416, 0.2226, 0.1704], ["H", "1a", 0.2522, 0.2469, 0.3128], ["H", "1a", 0.3231, -0.0148, 0.6505], ["H", "1a", 0.3757, 0.1167, 0.2338], ["H", "1a", 0.3774, 0.766, 0.7935], ["H", "1a", 0.4326, 0.8963, 0.3908], ["H", "1a", 0.495, 0.6795, 0.8803], ["H", "1a", 0.5215, 0.635, 0.7396], ["H", "1a", 0.504, 0.7643, 0.5796], ["H", "1a", 0.5025, 0.3104, 0.0622], ["H", "1a", 0.5542, 0.4465, 0.8944], ["H", "1a", 0.5747, -0.0145, 0.7711], ["H", "1a", 0.6099, 0.9119, 0.5355], ["H", "1a", 0.6484, 0.2111, 0.1238], ["H", "1a", 0.6899, 0.2164, 0.8927], ["H", "1a", 0.6951, 0.3997, 0.1277], ["H", "1a", 0.725, 0.7985, 0.605], ["H", "1a", 0.7849, 0.8618, 0.3506], ["H", "1a", 0.8298, 0.6831, 0.2817], ["H", "1a", 0.8253, 0.1243, 0.6261], ["H", "1a", 0.929, 0.1993, 0.7545], ["H", "1a", 0.9328, 0.7593, 0.4098], ["H", "1a", 0.9715, 0.0202, 0.685], ["Cl", "1a", 0.0032, 0.2528, 0.992], ["Cl", "1a", 0.1088, 0.741, 0.5871], ["Cl", "1a", 0.2877, 0.9392, 0.0036], ["Cl", "1a", 0.3828, 0.4389, 0.5174], ["Cl", "1a", 0.6562, 0.1392, 0.4429], ["Cl", "1a", 0.7865, 0.4786, 0.642], ["Cl", "1a", 0.8468, 0.8507, 0.8531], ["Cl", "1a", 0.8867, 0.9811, 0.1656], ["Cl", "1a", 0.9774, 0.4028, 0.3901]], "relaxed_in": "r²SCAN+rVV10", "starting_structure": "a measured one from the Crystallography Open Database"}, "ground_state": {"method": "r²SCAN+rVV10", "program": "dft", "energy_above_hull_meV_per_atom": 64, "magnetic_order": "none"}, "notes_on_the_results": {"on_the_method": {"known_error": "We have no test on bands as narrow as its electrons' and holes', whose masses depend strongly on the functional, and whose real carriers often hop as small polarons."}}, "run_times": {"this_property": ["r²SCAN+rVV10 single point with band energies, 5 runs (68 atoms, 12 k-points): from 29 s (bands at 14 k-points) to 4.1 min (bands at 320 k-points) on 16 vCPUs (AMD EPYC), summing to 11 min.", "BoltzTraP2, band interpolation and Boltzmann transport (68 atoms, 7 bands, 297 irreducible k-points): 3 s on 4 vCPUs (Intel Xeon).", "Together these used 3.0 vCPU-hours."]}}